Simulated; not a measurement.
{"formula": "ErNi4Au", "space_group": "F-43m", "property": "magnetic ground state among collinear orders", "method": {"name": "r²SCAN", "program": "our DFT code", "known_error": "On metals of V to Ni other than oxides and halides in our tests, it told rightly whether a magnet has a net moment or is an antiferromagnet in 82 of 96, made strong magnets' net moments 14% too large on average, and gave moments to 13 of 22 that have no magnetic order. Its competing phases and elements may have used one too. Put on one zero, their energies agreed within 0.13 meV per atom in nine of ten, but about one magnetic run in fifty ended in another state."}, "notes": ["The moments are spins alone, and a site's is that within a sphere whose radius is about 0.4 of its atom's shortest bond.", "The values with spin–orbit coupling rest on a further run, with no atom moved and the spins started along c. All the others leave it out. That run, and the one without it on the same k-points, are VASP's in r²SCAN, since our DFT code can't add it with our PAW files that hold 4f electrons in the core. VASP's hold them there too.", "Moments that are too large can reverse the polarisation's sign, as they do in iron.", "Er is calculated as trivalent, with its 4f electrons held in the core, so their moment and levels are left out. Its PAW file is pslibrary's, regenerated with an added f projector that was set by agreement with VASP.", "In our tests r²SCAN made most magnetic metals' net moments too large, a few by over half. A weak moment can be several times too large, and even a large one may not be real.", "The ground state's values with spin–orbit coupling are our DFT code's without it, plus the changes that VASP finds in r²SCAN, since our DFT code can't add it with our PAW files that hold 4f electrons in the core."], "caution": "Some of these results are doubtful; see the notes after them.", "values": {"magnetic_order_without_4f_moments": "ferromagnetic", "kind_of_order_is_decided_in_this_method": true, "net_moment_without_4f_moments_μB_per_formula_unit": 1.34, "magnetisation_without_4f_moments_T": 0.19, "site_moments_without_4f_moments_μB": {"Er": -0.06, "Ni": 0.4}, "spin_polarisation_at_fermi_level_percent_without_4f_moments": -69, "with_spin_orbit": {"sizes_of_spin_moments_without_4f_moments_μB": {"Ni": 0.34}, "net_spin_moment_without_4f_moments_μB_per_formula_unit": 1.11}, "without_it_on_the_same_k_points": {"sizes_of_spin_moments_without_4f_moments_μB": {"Ni": 0.32}, "net_spin_moment_without_4f_moments_μB_per_formula_unit": 1.05}, "list_of_orders": [{"order": "parallel spins", "energy_meV_per_magnetic_atom": 0}, {"order": "no moments", "energy_meV_per_magnetic_atom": 2.4}]}, "structure": {"cell": {"a": 6.881}, "sites": [["Er", "4a", 0, 0, 0], ["Ni", "16e", 0.6242, 0.6242, 0.6242], ["Au", "4c", 0.25, 0.25, 0.25]], "relaxed_in": "r²SCAN", "starting_structure": "a calculated one from the Materials Project"}, "ground_state": {"method": "r²SCAN", "program": "our DFT code", "energy_above_hull_meV_per_atom": 12}, "notes_on_the_results": {"notes": ["By their coarse meshes of k-points, the list's energies can be several meV off.", "The polarisation is averaged over about 0.1 eV, and is negative since it favours the minority spin.", "DFT often gives a metal weak moments, outside its 4f shells, that the real one lacks, so this one's may not be real.", "This is the lowest state found from nine collinear starts. The list's distances and energies, per Ni, are from rougher runs with fewer k-points, on the structure relaxed from parallel spins. With the full k-points, and relaxed only where that promised a gain, the best other state lies 6.7 meV per Ni higher."]}}